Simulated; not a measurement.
{"formula": "C10H12CdO8", "space_group": "C2/c", "property": "point defect", "of": {"defect": "C vacancy", "site_is_one_of": [["C", "8f", 0.1312, 0.4751, 0.8322], ["C", "8f", 0.132, 0.227, 0.493], ["C", "8f", 0.1841, 0.4067, 0.5408], ["C", "8f", 0.1971, 0.0696, 0.4521], ["C", "8f", 0.2052, 0.2749, 0.8708]]}, "method": {"name": "r²SCAN+rVV10 supercell at one k-point, searched from several starting structures in PBEsol, corrected for its size, and set against HSE06's band edges", "program": "VASP 6.6.1, with our DFT code for the band edges and the permittivity, and pydefect 0.10.1 for the correction"}, "notes": ["Only the nearest neighbours are listed, so longer bonds may be left out.", "The remaining notes are on the crystal's structure and ground state.", "The gap in r²SCAN+rVV10 is typically 20 to 30% too narrow, by our tests."], "caution": "Some of these results are doubtful; see the notes after them.", "values": {"stable_charges": null, "transition_levels": null, "formation_energy_with_fermi_level_at_valence_band_top_eV": null, "formation_energy_with_fermi_level_in_mid_gap_eV": null}, "structure": {"cell": {"a": 11.774, "b": 5.361, "c": 17.832, "beta": 95.59}, "sites": [["Cd", "4e", 0, 0.1881, 0.25], ["H", "8f", 0.04, 0.2074, 0.4875], ["H", "8f", 0.0537, 0.2239, 0.6671], ["H", "8f", 0.1308, 0.5233, 0.5724], ["H", "8f", 0.1769, 0.1098, 0.6958], ["H", "8f", 0.2328, 0.1322, 0.0886], ["H", "8f", 0.2528, 0.1829, 0.8287], ["C", "8f", 0.1312, 0.4751, 0.8322], ["C", "8f", 0.132, 0.227, 0.493], ["C", "8f", 0.1841, 0.4067, 0.5408], ["C", "8f", 0.1971, 0.0696, 0.4521], ["C", "8f", 0.2052, 0.2749, 0.8708], ["O", "8f", 0.0257, 0.4857, 0.8382], ["O", "8f", 0.095, 0.0713, 0.684], ["O", "8f", 0.1379, 0.1021, 0.9067], ["O", "8f", 0.1803, 0.3675, 0.2932]], "relaxed_in": "r²SCAN+rVV10", "starting_structure": "a measured one from the Crystallography Open Database"}, "ground_state": {"method": "r²SCAN+rVV10", "program": "our DFT code", "energy_above_hull_meV_per_atom": 174, "magnetic_order": "none"}, "notes_on_the_results": {"notes": ["Charges from +2 to −2 were calculated, in a supercell of 186 atoms whose images lie 10.0 Å apart. There, at one mean-value k-point, away from Γ, VASP relaxed 16 defect structures with PBEsol, and then, with r²SCAN+rVV10, the best at each charge that the defect held. A relaxation stops, often at its first step in the second functional, once it is predicted to gain under 4 meV more in the first or 8 meV in the second, and that gain is counted. One that runs out of steps may have up to 50 meV left. The size correction (after Kumagai and Oba) uses a static permittivity of 3.9 to 4.7 by axis. Of the five sites that C has, only three were calculated.", "The band edges are HSE06's, by our DFT code, 4.6 eV apart. Aligned by the mean electrostatic potential, HSE06's valence-band top lies 0.44 eV below r²SCAN+rVV10's, and its conduction-band bottom 0.46 eV above r²SCAN+rVV10's, whose gap is 3.67 eV with the supercell's settings. Unless it is said below, a deep level stays put while those edges move, so its depth changes by that edge's shift.", "The defect's levels aren't settled, since at a charge of +2, 0, −1 and −2 a run didn't finish or didn't settle.", "The study goes on without counting those runs of the defect, so none of the numbers below is settled. That leaves no calculated state at a charge of +2, though one there may be stable. It may lie far lower, so any formation energy below may be far too high, and any charge beyond those that were calculated is a guess. As the Fermi level rises through the gap, the defect's charge goes from 0 to −1, then −2. (0/−1) lies 0.64 eV above the valence-band top and 3.92 eV below the conduction-band bottom. (−1/−2) lies 2.77 eV above the valence-band top and 1.79 eV below the conduction-band bottom.", "At a charge of 0, its 2 nearest O (at first 1.26 Å away) move by 0.2 to 0.8 Å inwards, and its nearest C (at first 1.51 Å away) moves about 0.05 Å inwards, and 3 atoms have between them formed 1 C–O bond of 1.41 Å and 1 O–O bond of 1.48 Å. At a charge of −1, with one unpaired electron and 45% of the atoms' spin on one C, one H atom nearby moves 1.1 Å, and then has 1 C at 1.11 Å, while 2 other H atoms move 0.8 to 1.0 Å towards the site, and 4 atoms have between them formed 1 H–O bond of 0.97 Å and 1 C–O bond of 1.36 Å. At a charge of −2, one H atom nearby moves 1.0 Å, and then has 1 C at 1.11 Å, while 3 other H atoms move 0.6 to 0.9 Å, and 5 atoms have between them formed 2 H–O bonds of 0.99 to 1.08 Å and 1 C–O bond of 1.36 Å.", "Formation energy, not settled: 2.12 eV with the Fermi level in mid-gap (3.77 eV at the valence-band top and −1.95 eV at the conduction-band bottom), with a chemical potential, counted from the element at 0 K, of 0.00 eV for C, in equilibrium with elemental C, solid H₂O from the Materials Project, solid CdCO₃ from the Materials Project and solid Cd(OH)₂ from the Materials Project. By these energies the crystal can't form from H₂ and O₂ at 1000 K and 1 bar (−0.71 eV for H and −1.10 eV for O), so, of the growths that its competing phases allow, the one that needs the least of those gases is taken, whether or not it is the best. Where the energy is below zero, the defect would form until it had moved the Fermi level. These energies put the crystal 174 meV per atom above its competing phases of other formulas, so it is taken as level with them, which narrows the chemical potentials' range or fixes them.", "At a charge of −2 the defect can capture a hole from the valence-band top, which frees 2.77 eV. Its luminescence isn't settled, since its levels aren't, so these numbers are only for information. The atoms then move, by 3.0 amu^½ Å in mass-weighted distance, and give 0.78 eV to phonons, so the emission peaks at 1.99 eV. Of that relaxation, 0.12 eV is the correction for the cell's size, mostly for the ions' polarisation beyond it. The motion and its forces are only those within the cell. By the forces that set off that motion, the phonons' mean energy is 138 meV, and so the Huang–Rhys factor is 5.7. That makes the band 0.77 eV wide at half its height in the cold, and 0.78 eV at 300 K. The two states' parabolas cross 1.3 eV up, which is the classical barrier to capture without light. Any error in HSE06's gap passes into these energies.", "At a charge of +2, 0, −1 and −2 at least one starting structure didn't settle, or rearranged the whole cell, and is left out. It didn't settle on every site, so a lower one may have been missed."], "on_the_method": {"known_error": "This sort of defect wasn't checked systematically, but donors' levels deeper than 0.1 eV were 0.4 eV from measured ones on average, and anion vacancies' 0.6 eV; formation energies were 0.5 eV off for Schottky and Frenkel pairs, nearly all in halides, and a like calculation of neutral oxygen vacancies was 0.8 eV off."}}, "run_times": {"this_property": ["Our DFT code, r²SCAN single point, 2 runs (62 atoms): 8 s (15 k-points) and 19 s (96 k-points) on 16 vCPUs (AMD EPYC).", "Our DFT code, r²SCAN single point with band energies, 3 runs (62 atoms): from 14 s (15 k-points, bands at 32 k-points) to 23 s (54 k-points, bands at 4 k-points) on 16 vCPUs, summing to 60 s.", "Our DFT code, HSE06 single point (62 atoms, 12 k-points): 2.9 min on 16 vCPUs (Intel Xeon).", "Our DFT code, r²SCAN DFPT Γ-point phonons, permittivity and Born charges with their ground state (62 atoms, 15 k-points, further k-points of its own for the field's response): 3.2 min on 16 vCPUs (Intel Xeon).", "pydefect, finite-size charge corrections, 11 runs: 2 to 4 s each on 4 vCPUs, summing to 33 s.", "Its runs, timed or not, include those on the perfect crystal, and any on an element, but not those behind its hull of competing phases."]}}